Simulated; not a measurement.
{"formula": "Ca2ZnSb2", "space_group": "Cmc2_1", "property": "Seebeck coefficient against doping and temperature", "of": {"carriers": "holes"}, "method": {"name": "Boltzmann equation at a constant relaxation time, on HSE06's bands with spin–orbit coupling, as our own script fitted them to its levels and r²SCAN's", "program": "The DFT code and BoltzTraP2 26.3.1", "known_error": "In our tests on 16 doped crystals with gaps under 1 eV in r²SCAN, it missed 66 measured coefficients by 20 μV/K in the median, and nine in ten by under 70. Our checks add no k-points between the lines that a note describes, so a value can occasionally be off by several times what they show, above all where many bands cross near an edge, as in a supercell."}, "notes": ["The undoped values hang on the gap, and the coefficient above all on the assumption that electrons and holes have the same relaxation time. At 300 K they hold only for a perfect crystal, since a real one's defects can outnumber so few carriers.", "Each mass is that of one parabolic band with as many holes and the same conductivity or Seebeck coefficient. Those are of the holes alone, and count the undoped crystal's own among them.", "The values without an axis are for grains of all orientations side by side.", "While one sign of carrier conducts, the coefficient depends on how the relaxation time changes with energy, and not on its length. The second set of values has scattering in proportion to the density of states, which in doped crystals missed measurements by more, nearly always falling short, and sometimes had the wrong sign.", "Doping only moves the Fermi level in the static crystal's bands, which is crude at 10²¹ per cm³. Phonon drag and polarons are left out, and whether the crystal can be so doped or so heated isn't calculated.", "The remaining notes are on the crystal's structure and ground state.", "With spin–orbit coupling a gap in r²SCAN+rVV10 is usually too narrow, so it needn't be nearer the real one than the gap without."], "caution": "The crystal's structure or ground state is in some doubt; see the notes after the results.", "values": {"net_doping_per_cm3": [1e+18, 1e+19, 1e+20, 1e+21], "seebeck_coefficient_microvolt_per_K": {"300 K": [336, 160, 66, null], "600 K": [421, 266, 120, null], "900 K": [72, 307, 164, null]}, "seebeck_coefficient_with_scattering_by_density_of_states_microvolt_per_K": {"300 K": [276, null, 29, null], "600 K": [348, 183, 56, null], "900 K": [null, 221, 87, null]}, "seebeck_coefficient_by_axis_microvolt_per_K": {"a": {"300 K": [371, 194, 77, null], "600 K": [387, 302, 136, null], "900 K": [-171, 290, 181, null]}, "b": {"300 K": [null, null, 70, null], "600 K": [null, null, 124, null], "900 K": [283, 326, 165, null]}, "c": {"300 K": [330, 149, 55, null], "600 K": [425, 246, 106, null], "900 K": [283, 304, 151, null]}}, "conductivity_over_relaxation_time_1e18_per_ohm_m_s": {"300 K": [0.098, 0.9, 7.0, null], "600 K": [0.085, 0.79, 6.7, null], "900 K": [0.25, 0.73, 6.3, null]}, "conductivity_over_relaxation_time_by_axis_1e18_per_ohm_m_s": {"a": {"300 K": [0.048, 0.5, 6.2, null], "600 K": [0.061, 0.56, 6.0, null], "900 K": [0.34, 0.62, 5.8, null]}, "b": {"300 K": [null, null, 6.3, null], "600 K": [null, null, 6.0, null], "900 K": [0.16, 0.63, 5.6, null]}, "c": {"300 K": [0.16, 1.5, 8.6, null], "600 K": [0.12, 1.1, 8.1, null], "900 K": [0.24, 0.95, 7.5, null]}}, "undoped_seebeck_coefficient_microvolt_per_K": {"300 K": null, "600 K": -60, "900 K": -59}, "undoped_seebeck_coefficient_with_scattering_by_density_of_states_microvolt_per_K": {"300 K": null, "600 K": null, "900 K": null}, "undoped_seebeck_coefficient_by_axis_microvolt_per_K": {"a": {"300 K": -688, "600 K": -377, "900 K": -274}, "b": {"300 K": null, "600 K": null, "900 K": 193}, "c": {"300 K": 593, "600 K": 299, "900 K": 204}}, "undoped_conductivity_over_relaxation_time_1e18_per_ohm_m_s": {"300 K": 8.8e-05, "600 K": 0.027, "900 K": 0.24}, "undoped_conductivity_over_relaxation_time_by_axis_1e18_per_ohm_m_s": {"a": {"300 K": 0.00012, "600 K": 0.042, "900 K": 0.4}, "b": {"300 K": null, "600 K": null, "900 K": 0.13}, "c": {"300 K": 8.9e-05, "600 K": 0.024, "900 K": 0.2}}, "undoped_carriers_of_each_sign_per_cm3": {"300 K": 440000000000000.0, "600 K": 1.5e+17, "900 K": 1.5e+18}, "fermi_level_below_the_valence_band_top_eV": {"300 K": [-0.04, 0.04, 0.19, null], "600 K": [-0.14, -0.01, 0.17, null], "900 K": [-0.21, -0.08, 0.14, null]}, "conductivity_mass_in_electron_masses": {"300 K": [0.29, 0.31, 0.4, null], "600 K": [0.35, 0.36, 0.42, null], "900 K": [0.4, 0.4, 0.45, null]}, "seebeck_mass_in_electron_masses": {"300 K": [0.29, 0.31, 0.49, null], "600 K": [0.37, 0.39, 0.49, null], "900 K": [0.44, 0.45, 0.5, null]}, "highest_power_factor_over_relaxation_time_1e10_W_per_m_K2_s": {"300 K": 3.1, "600 K": 9.7, "900 K": 18}, "doping_at_that_power_factor_per_cm3": {"300 K": 8e+19, "600 K": 1e+20, "900 K": 2e+20}, "seebeck_coefficient_at_that_power_factor_microvolt_per_K": {"300 K": 73, "600 K": 114, "900 K": 128}, "with_a_coefficient_of_at_least_100_microvolt_per_K": {"highest_power_factor_over_relaxation_time_1e10_W_per_m_K2_s": {"300 K": 2.7}, "doping_at_that_power_factor_per_cm3": {"300 K": 3e+19}, "seebeck_coefficient_at_that_power_factor_microvolt_per_K": {"300 K": 100}}, "gap_of_these_bands_eV": 0.49}, "structure": {"cell": {"a": 4.513, "b": 16.926, "c": 7.263}, "sites": [["Ca", "4a", 0, 0.02, 0], ["Ca", "4a", 0, 0.2028, 0.3053], ["Zn", "4a", 0, 0.4088, 0.159], ["Sb", "4a", 0, 0.1689, 0.7519], ["Sb", "4a", 0, 0.4319, 0.7804]], "relaxed_in": "r²SCAN+rVV10", "starting_structure": "a calculated one from the Open Quantum Materials Database"}, "ground_state": {"method": "r²SCAN+rVV10", "program": "dft", "energy_above_hull_meV_per_atom": 0, "magnetic_order": "none"}, "notes_on_the_results": {"notes": ["The bands are r²SCAN's, corrected by a fit to HSE06's own levels at 42 k-points. Near the edges the fit misses a point that is left out of it by about 2 meV, on average.", "The bands have a gap of 0.49 eV, against a gap of 0.32 eV in r²SCAN with spin–orbit coupling.", "Within 0.3 eV of their top, the valence bands have maxima at a point near k = (0, 0.1, 0) (2 valleys, in one spin–orbit branch) and at Γ (one valley, 0.12 eV lower). Here k is in the reciprocal axes of the conventional cell. Valleys with a barrier of under 15 meV between them count as one. Where the coupling parts the spins, a valley that is named for a point may lie beside it. Where two bands cross, the interpolation can make the crossing look like a valley.", "The sums count the calculated bands' states within 1.2 eV of the band edges, with BoltzTraP2's limit on the Fermi function's argument (fd._FD_XMAX) set to 60. For the second set, our script finds the mean squared velocity at each energy in bins of 0.005 meV, on up to eight randomly shifted k-meshes.", "BoltzTraP2 interpolated the bands from 614 k-points that symmetry leaves distinct, and misses further points near the edges by about 1 meV. The crystal's lattice planes lie up to 8.5 Å apart, so each k-point near a band edge was put on a line of 16 across the zone, at right angles to those planes. As a check, the sums were repeated with lines of half as many, and with a Fourier series that is smoother from one line to the next, each time with other random shifts. That changes the given tables of Seebeck coefficients and conductivities by 5% or less, with a coefficient's size taken as at least 86 μV/K and at most 500. Any that it changes by over 5%, or doesn't give, is null, as is an axis's coefficient wherever its conductivity is. So is any mass or power factor that rests on one, or itself changes by over 10%, or whose best doping isn't settled.", "The undoped crystal's own electrons and holes change the coefficient by 10 μV/K or more up to 10¹⁸ per cm³ at 600 K and up to 10¹⁹ at 900 K, and the second set's often at heavier doping and lower temperature too. Those values hang on the gap, and on giving electrons and holes the same relaxation time.", "A Seebeck coefficient is also null where the Fermi level would lie over 0.5 eV beyond the gap, which wasn't calculated.", "The highest power factor is sought among the dopings of 10¹⁷ to 10²¹ per cm³ that give the coefficient the carriers' own sign, and leave the Fermi level within 0.5 eV of the gap. At 300 K its coefficient is under 100 μV/K in size, so the carriers' own conduction of heat would leave a poor thermoelectric.", "The remaining notes are on the crystal's structure and ground state.", "In r²SCAN+rVV10, a gap as narrow as this crystal's is often half the real one, or less."]}, "run_times": {"this_property": ["r²SCAN single point, 2 runs (10 atoms): 13 s (40 k-points) and 23 s (160 k-points) on 4 vCPUs (AMD EPYC).", "r²SCAN single point with band energies (10 atoms, 120 k-points, bands at 83 k-points): 15 s on 16 vCPUs (AMD EPYC).", "r²SCAN single point with band energies, 3 runs (10 atoms, 120 k-points): from 19 s (bands at 8 k-points) to 22 s (bands at 16 k-points) on 4 vCPUs (AMD EPYC), summing to 61 s.", "r²SCAN+SOC single point with band energies, 6 runs (10 atoms, 80 k-points): from 25 s (bands at 12 k-points) to 1.8 min (bands at 103 k-points) on 16 vCPUs (Intel Xeon), summing to 6.6 min.", "Gaussian-process model of a hybrid's correction to the bands, 3 runs: 1 s each on 4 vCPUs (AMD EPYC), summing to 3 s.", "HSE06+SOC single point with band energies, 4 runs (10 atoms, 36 k-points, light settings): from 3.1 min to 3.7 min (both of those: bands at 6 k-points) on 32 vCPUs (Intel Xeon), summing to 14 min.", "r²SCAN+SOC single point with band energies, 4 runs (10 atoms, 80 k-points, bands at 89 k-points): 2.0 to 3.2 min each on 16 vCPUs (Intel Xeon), summing to 9.7 min.", "BoltzTraP2, band interpolation and Boltzmann transport, 3 runs (10 atoms, 14 bands): from 22 s to 37 s (both of those: 614 irreducible k-points) on 4 vCPUs (AMD EPYC), summing to 94 s.", "BoltzTraP2, band interpolation and search for valleys (10 atoms, 14 bands, 264 irreducible k-points): 10 s on 4 vCPUs (AMD EPYC).", "Together these used 12 vCPU-hours."]}}